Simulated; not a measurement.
{"formula": "CuS2", "space_group": "Pnnm", "property": "surface energy and work function", "of": {"face": "(0 1 0)", "termination": "S, with Cu at 0.61 Å beneath it as cut"}, "method": {"name": "r²SCAN on a slab", "program": "dft", "known_error": "In our r²SCAN tests, work functions were 0.2 eV too low on average and up to 0.7 (37 faces of 16 crystals), and five elements' mean surface energies within 21% of measurement; compounds' are untested."}, "notes": ["The surface stress is rough: in our test on one face of a metal, it went from 0.8 to 1.9 N/m with the mesh and the thickness.", "The cut breaks 11.9 Cu–S (2.44 Å) bonds per nm², for the two new faces together.", "The slab is bare and stoichiometric. A learned potential (PET-OMat) chose its cut and starting positions, from which r²SCAN relaxed it. A reconstruction may have been missed, and no other thickness was tried."], "caution": "Some of these results are doubtful; see the notes after them.", "values": {"surface_energy_J_per_m2": 0.29, "work_function_eV": 5.3, "tensile_surface_stress_averaged_over_directions_N_per_m": 2.1, "outer_atoms_move_out_from_slab_middle_A": {"S": 0.05}}, "structure": {"cell": {"a": 4.701, "b": 5.824, "c": 3.588}, "sites": [["Cu", "2a", 0, 0, 0], ["S", "4g", 0.1722, 0.3956, 0]], "relaxed_in": "r²SCAN", "starting_structure": "a calculated one from the Materials Project", "slab": {"atoms": 18, "thickness_A": 17.5, "surface_cell": {"a": 3.59, "b": 4.7, "gamma": 90.0}}}, "ground_state": {"method": "r²SCAN", "program": "dft", "energy_above_hull_meV_per_atom": 7, "magnetic_order": "none"}, "notes_on_the_results": {"notes": ["The atoms of so soft a crystal can stay where the learned potential left them, with forces under the limit, so the outer atoms' moves are unsure."]}, "run_times": {"this_property": ["The learned potential PET-OMat, first guess at the structure, which DFT may not use (6 atoms): 8 s on 4 vCPUs (Intel Xeon).", "The learned potential PET-OMat, screening and relaxations of candidate slabs, 3 runs (at most 112 atoms): from 32 s (1 face) to 6.7 min (14 faces) on 16 vCPUs, summing to 8.3 min.", "r²SCAN relaxation in a fixed cell, 3 runs (cell with vacuum): from 20 s (18 atoms, 77 k-points, 4 steps) to 39 s (18 atoms, 88 k-points, 5 steps) on 16 vCPUs (AMD EPYC), summing to 85 s.", "r²SCAN single point, 6 runs: from 9 s (6 atoms, 2,304 k-points) to 39 s (30 atoms, 100 k-points, cell with vacuum) on 16 vCPUs (AMD EPYC), summing to 2.4 min.", "Together these used 3.2 vCPU-hours.", "These runs were for 3 cuts of its faces together."]}}